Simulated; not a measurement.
{"step": "CH3CH2NHCH3* → CH3CHNHCH3* + H*", "face": "Ir(111)", "about": "Part of a network of reactions for the thermal atomic layer deposition of Ir on itself. The slab was cut from the crystal at rev-vdW-DF2's lattice (a = 3.859 Å), and is 11.1 Å thick, with its lowest 67% of atoms held. In rev-vdW-DF2's tests of this slab with Cl, CO and an adatom, a finer k-mesh than the energies' moved an energy of adsorption by up to 0.02 eV (1.0%), a wider cell (where the site was the same) by 0.05 eV (2.3%), and more held layers by 0.06 eV (2.9%), where the percentages are of those energies' mean size.", "method": "Plane-wave PAW DFT in our DFT code. rev-vdW-DF2 made the structures and vibrations, from starts that learned potentials proposed, and r²SCAN+rVV10, optB88-vdW and RPBE are single points on those structures. optB88-vdW is close kin to rev-vdW-DF2, so their agreement shows little, and RPBE has no dispersion, so it binds large fragments too weakly. A star marks what is adsorbed. Each fragment is alone in its cell on a clean face, where a film that grows is crowded and rough. Energies are electronic, with no zero-point energy unless they say so. The slab is Ir96, with its lowest 64 atoms held, in a cell of 1.03 nm² by 30 Å, with a dipole correction. Its k-mesh is 2×2 shifted for structures and 3×3 shifted for energies, which are extrapolated from a Gaussian smearing of 0.2 eV. Each energy had a search for lower electronic states. rev-vdW-DF2's also tested for a magnet, and the other methods have spin only where it found one. Wavenumbers are with the slab held still, so by the reduced mass the stretch of a bond to one of its atoms is too low, by up to about half where that atom is much the lighter. Reactants and products are each at their lowest found, and apart, from runs that aren't among those timed here. Free molecules and solids were relaxed in rev-vdW-DF2 too, in cells and meshes of their own, and each method has one cutoff for them and the slab. Atoms count as bonded within 1.22 times the sum of their covalent radii plus 0.1 Å, and hollows of different stacking aren't told apart.", "search": "The learned potential PET-MAD began 18 scans and 40 guesses with the bonds half made, and refined the lowest, which it also tried at 24 other places. Another learned potential climbed from 32 copies of the lowest tops. DFT tried 3 of the lowest paths, and a lower one may exist. Moves between sites and conformers are taken to be faster than the step. One calculator jumped between all these structures, which is the likely cause of any warning on its trajectory's energy.", "known_errors": ["Against 15 barriers of small molecules on Ru, Rh, Ir and NiAl, derived from measurements (three are those of functionals that match molecular beams, one of them RPBE), the mean absolute error was 0.41 eV (46% of the mean size) in rev-vdW-DF2, 0.50 (55%) in r²SCAN+rVV10, 0.35 (39%) in optB88-vdW and 0.16 (18%) in RPBE. On average rev-vdW-DF2 put the 7 from the gas 0.56 eV (77%) too low, the 5 splittings on the surface 0.29 eV (31%) too low and the 3 recombinations 0.28 eV (22%) too high. In rev-vdW-DF2, 29 differences between them of over 0.2 eV (0.87 on average) were 58% off, and 86% had the right sign. So rev-vdW-DF2 missed our pass mark (0.2 eV and 25%, with differences under 50% off and 85% right in sign). RPBE met it. Trends between faces are barely tested. No measured case had a halogen, a precursor or a large ligand, or was on Mo or a silicide.", "A random 162 steps were searched again on PET-MAD alone, about three times as hard and from another seed. In rev-vdW-DF2 its top was over 0.1 eV lower (about 14% of a typical barrier) in 24, and that much higher in 11. Only 10 of the lower ones were converged saddles that lead to the products, and those were at most 0.5 eV lower.", "As a test of the program alone, VASP made r²SCAN+rVV10 single points on the same structures for 1099 steps of smaller fragments without spin. Its barriers differed from our DFT code's by a mean 0.004 eV (0.6% of their mean size), and by at most 0.03."], "outcome": "The top is a saddle that was converged on DFT's forces, with a negative curvature along its mode. DFT relaxations from its two sides gave the structures before and after it. Those could stop at 0.05 eV/Å, so either may be a shelf and no true minimum.", "top_above_the_reactants_eV": {"rev-vdW-DF2": 0.7, "r²SCAN+rVV10": 0.67, "optB88-vdW": 0.82, "RPBE": 0.81, "range": "0.15 eV, 20% of their mean size (0.15 eV without RPBE)"}, "top_above_the_free_molecule_eV": {"rev-vdW-DF2": -0.87, "r²SCAN+rVV10": -1.17, "optB88-vdW": -0.79, "RPBE": 0.44, "range": "1.61 eV, 197% of their mean size (0.38 eV without RPBE)", "signs": "differ, but only by RPBE's"}, "reaction_energy_eV": {"rev-vdW-DF2": -0.35, "r²SCAN+rVV10": -0.44, "optB88-vdW": -0.29, "RPBE": -0.2, "range": "0.24 eV, 75% of their mean size (0.15 eV without RPBE)", "signs": "agree"}, "rates": {"about": "By transition-state theory, at kT/h over the highest in free energy of the top and the two sides, with no tunnelling, diffusion or count of equivalent paths. Where two fragments meet, a constant is per site, and is to be multiplied by both coverages. The adsorbate's atoms vibrate harmonically on a rigid slab, with imaginary modes and those under 50 cm⁻¹ raised to that, which understates the entropy of what is loosely bound.", "°C": [200, 300, 400], "forward": {"rev-vdW-DF2_zero_point_change_to_the_top_eV": -0.15, "rev-vdW-DF2_prefactor_over_the_top_at_300_°C_per_s": "3.8e+12", "log10_rate_constant_per_s": {"rev-vdW-DF2": [6.6, 7.7, 8.5], "r²SCAN+rVV10": [6.9, 8.0, 8.7], "optB88-vdW": [5.4, 6.7, 7.6], "RPBE": [5.4, 6.7, 7.7], "range": [1.5, 1.3, 1.1], "range_without_RPBE": [1.5, 1.3, 1.1]}}, "backward": {"rev-vdW-DF2_zero_point_change_to_the_top_eV": -0.03, "rev-vdW-DF2_prefactor_over_the_top_at_300_°C_per_s": "1.2e+13", "log10_rate_constant_per_s": {"rev-vdW-DF2": [2.1, 4.1, 5.5], "r²SCAN+rVV10": [1.5, 3.6, 5.0], "optB88-vdW": [1.6, 3.6, 5.0], "RPBE": [2.6, 4.4, 5.8], "range": [1.1, 0.8, 0.8], "range_without_RPBE": [0.6, 0.5, 0.5]}}, "from_the_gas": {"about": "Of an ideal gas that is trapped at every collision, and then either leaves or takes this step, on 15 sites a nm².", "collisions_per_site_and_s_at_10_Pa": [11000.0, 9500.0, 8800.0], "log10_chance_per_collision": {"rev-vdW-DF2": [0.0, 0.0, 0.0], "r²SCAN+rVV10": [0.0, 0.0, 0.0], "optB88-vdW": [0.0, 0.0, 0.0], "RPBE": [-9.3, -8.5, -7.8], "range": [9.3, 8.5, 7.8], "range_without_RPBE": [0.0, 0.0, 0.0]}}}, "in_rev-vdW-DF2": {"apart": {"CH3CH2NHCH3*": "N to 1 Ir", "CH3CHNHCH3*": "C to 1 Ir; N to 1 Ir", "H*": "H to 1 Ir"}, "along_the_path": {"before": {"eV_against_the_top_on_the_structures_mesh": -0.67, "parting_C5–H7_Å": 1.11, "bonded": "N to 1 Ir"}, "top": {"eV_against_the_top_on_the_structures_mesh": 0.0, "parting_C5–H7_Å": 1.45, "bonded": "C to 1 Ir; H to 1 Ir; N to 1 Ir"}, "after": {"eV_against_the_top_on_the_structures_mesh": -0.76, "parting_C5–H7_Å": 2.48, "bonded": "C to 1 Ir; H to 3 Ir; N to 1 Ir"}}, "at_the_top": {"bonds_to_the_slab_Å": {"C5–Ir(s)": [2.33], "H7–Ir(s)": [1.66], "N8–Ir(s)": [2.17]}, "own_bonds_Å": {"C1–C5": 1.53, "C5–N8": 1.49, "N8–C10": 1.48}, "bader_charge_e": 0.22, "bader_charges_e": {"C1": 0.02, "C5": 0.17, "N8": -0.92, "C10": 0.29}, "work_function_eV": {"clean": 5.75, "with_it": 4.27}, "d_band_centre_of_the_bonded_atoms_when_clean_eV": -2.13, "largest_move_of_a_slab_atom_Å": 0.12, "wavenumbers_cm-1": "772i 67 86 123 217 236 241 246 291 339 461 549 572 806 949 967 987 1021 1036 1085 1139 1187 1278 1354 1385 1397 1430 1432 1436 1439 1926 2928 2936 2985 3001 3015 3023 3041 3282", "structure_Å": "C1 0.00 0.00 3.51; H2 -0.14 -0.55 4.45; H3 -0.68 0.86 3.50; H4 1.03 0.38 3.47; C5 -0.32 -0.90 2.32; H6 -1.35 -1.26 2.36; H7 0.32 0.06 1.44; N8 0.58 -2.07 2.18; H9 1.55 -1.77 2.38; C10 0.23 -3.18 3.10; H11 0.96 -3.99 2.97; H12 -0.76 -3.57 2.83; H13 0.23 -2.84 4.15; Ir(s) -0.65 -0.20 0.12; Ir(s) 0.72 -2.57 0.07"}}, "notes": ["No barrier was sought between the gas and its adsorbed state."], "run_times": ["a search for a fragment's poses with the learned potential PET-MAD (109 atoms): 1,052 s on 16 vCPUs (Intel Xeon).", "a search for a step's saddles with the learned potential PET-MAD (109 atoms): 1,401 s on 16 vCPUs (Intel Xeon).", "rev-vdW-DF2 search for a saddle and its ends in our DFT code, with the learned potential PET-MAD choosing the steps (109 atoms): 1,248 s on 16 vCPUs (AMD EPYC).", "rev-vdW-DF2 relaxation of a slab in our DFT code (96 atoms): 58 s on 16 vCPUs (AMD EPYC).", "rev-vdW-DF2 single point on a slab in our DFT code, with a search for lower electronic states, 3 runs (96 to 109 atoms): 37 to 561 s each on 16 vCPUs (AMD EPYC).", "r²SCAN+rVV10 single point on a slab in our DFT code, with a search for lower electronic states, 2 runs (96 to 109 atoms): 270 to 276 s each on 16 vCPUs (AMD EPYC).", "optB88-vdW single point on a slab in our DFT code, with a search for lower electronic states, 2 runs (96 to 109 atoms): 70 to 99 s each on 16 vCPUs (AMD EPYC).", "RPBE single point on a slab in our DFT code, with a search for lower electronic states, 2 runs (96 to 109 atoms): 52 to 72 s each on 16 vCPUs (AMD EPYC).", "searches for saddles and their ends with a learned potential, and not DFT (109 atoms): 6 s on one shared H100.", "rev-vdW-DF2 force constants of an adsorbate by finite differences in our DFT code, 3 runs (109 atoms): 740 to 1,308 s each on 16 vCPUs (AMD EPYC, Intel Xeon)."]}